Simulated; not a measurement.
{"formula": "Sm2Co5Ga2", "space_group": "R-3m", "property": "orbital make-up of the electronic states", "method": {"name": "r²SCAN, with Löwdin's projections of the states", "program": "our DFT code", "known_error": "In our tests on 61 crystals, our DFT code and VASP agreed within 0.05 eV on a centre and 1 point on a share nine times in ten, but another choice of orbitals often changes a share by 10 to 60% of itself, and typically moves a centre by 0.1 eV, or by 0.3 for an early metal's d and 0.7 for a metal's p."}, "notes": ["Our DFT code projects the states on free atoms' orbitals, made orthogonal by Löwdin's method, and our own script averages over energy, so counts and shares are approximate.", "A shell's centre is the mean energy of the middle 80% of its filled states, over all its element's atoms, and its marks are the means around their 10% and 90% points. Its count includes its share of the bonds, so a formally empty shell has one too.", "Energies are from the Fermi level, and states are counted down to −12 eV, or −17 for Sm 5d, Ga 4s and Ga 4p. A shell may have gaps between its marks, so its centre is a mean and needn't be a level. Weight in a distant band can pull a mark far out, and the centre too.", "Densities of states are of both spins, and are converged to about 5%, except beside narrow peaks and in dips. Those at the Fermi level are averaged over about 0.1 eV, so beside a steep edge they take in its tail.", "The rest of the states lies in shells that aren't named, such as most elements' outer s, or in no orbital, as between the atoms. Most metals' empty p shells aren't projected on, so their neighbours' counts and shares take in part of that weight.", "The d shell of Sm is wide enough to take in part of the neighbours' states, so its weight in the filled states and at the Fermi level can be too high.", "The remaining notes are on the crystal's structure and ground state.", "Sm is calculated as trivalent, with its 4f electrons held in the core, so their moment and levels are left out. Its PAW file is pslibrary's, regenerated with an added f projector that was set by agreement with VASP.", "r²SCAN puts the magnetic metals Cr, Fe and Co too low in energy beside many of their compounds, so one that has been made can seem unstable, most of all where that element is among its competing phases.", "r²SCAN can give a metal moments that are too large, or that the real one lacks, and can choose the wrong order."], "structure": {"cell": {"a": 5.216, "c": 35.231}, "sites": [["Sm", "6c", 0, 0, 0.3526], ["Sm", "6c", 0, 0, 0.4505], ["Co", "3a", 0, 0, 0], ["Co", "9d", 0.5, 0, 0.5], ["Co", "18h", 0.1645, 0.8355, 0.9443], ["Ga", "6c", 0, 0, 0.1119], ["Ga", "6c", 0, 0, 0.2231]], "relaxed_in": "r²SCAN", "starting_structure": "a calculated one from the Materials Project"}, "values": {"filled_shells": {"Sm 5d": {"electrons_per_atom": 2.4, "centre_eV": -2.34, "lower_mark_eV": -5.5, "upper_mark_eV": -0.5}, "Co 3d": {"electrons_per_atom": 7.8, "centre_eV": -2.14, "lower_mark_eV": -3.7, "upper_mark_eV": -0.6}, "Ga 4s": {"electrons_per_atom": 1.2, "centre_eV": -7.03, "lower_mark_eV": -9.2, "upper_mark_eV": -2.8}, "Ga 4p": {"electrons_per_atom": 2.4, "centre_eV": -3.3, "lower_mark_eV": -6.7, "upper_mark_eV": -0.8}}, "states_at_the_fermi_level_per_eV_per_atom": 0.56, "mean_states_per_eV_per_atom_in_ranges_from_the_fermi_level": {"−1.5 to 0 eV": 1.11, "−0.3 to 0 eV": 0.75, "0 to 0.3 eV": 0.57, "0 to 1.5 eV": 0.8}, "shares_at_the_fermi_level_percent": {"Co 3d": 67, "Sm 5d": 14, "Ga 4p": 7, "Ga 4s": 1, "the rest": 10}, "states_at_the_fermi_level_per_eV_per_atom_of_its_element": {"Sm 5d": 0.36, "Co 3d": 0.67, "Ga 4s": 0.03, "Ga 4p": 0.19}}, "ground_state": {"method": "r²SCAN", "program": "our DFT code", "energy_above_hull_meV_per_atom": 105, "magnetic_order_without_4f_moments": "ferrimagnetic"}, "notes_on_the_results": {"notes": ["Within 1.5 eV of the Fermi level the density of states, per eV and atom and averaged over about 0.1 eV, is highest (1.72) at the lower end of that range. Within 1.5 eV of the Fermi level it is lowest (0.52) at −0.05 eV."]}, "run_times": {"this_property": ["Our DFT code, r²SCAN single point with density of states (18 atoms, 8×8×8 k-mesh, 15×15×15 k-mesh for the density of states, spin-polarised): 4.0 min on 16 vCPUs (AMD EPYC)."]}}